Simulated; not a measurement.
{"formula": "CaTiVO5", "space_group": "C2/c", "property": "electric field gradients and quadrupole couplings", "method": {"name": "r²SCAN+U (U = 1.4 eV on Ti and 1 eV on V)", "program": "dft", "known_error": "In our tests on 74 crystals, none a known magnet or with a U, 83 quadrupole couplings lay typically 10% from the measured ones, but small ones can be far off, and in four salts with nearly degenerate d orbitals Fe's Mössbauer splittings were mostly 1.6 to 3 times too large."}, "notes": ["The gradients are for atoms at rest. Vzz is the tensor's principal value of largest size. A coupling is the size of eQVzz/h, for the isotope's tabulated quadrupole moment Q (Stone, IAEA, INDC(NDS)-0833, 2021). A site's number counts its element's sites in the structure's order.", "The gradients are those of the magnetic state, whose order, uneven filling of the orbitals or slight distortion can give a site a gradient or an asymmetry that the structure's symmetry forbids. Where it makes a site's atoms differ, the largest is given. An NQR line leaves out the hyperfine field of that order, which would split it.", "The remaining notes are on the crystal's structure and ground state.", "r²SCAN+U can choose the wrong magnetic order, or give one to a crystal that really has none.", "A U can give moments to a compound with one d electron that really has none, as it does the metal SrVO₃, and VO₂, whose ions really pair."], "caution": "Some of these results are doubtful; see the notes after them.", "values": {"sites": {"Ca": {"Vzz_1e21_V_per_m2": 5.02, "asymmetry": 0.23, "isotope": "43Ca", "quadrupole_coupling_size_MHz": 4.95, "highest_NQR_line_MHz": 1.06}, "Ti": {"Vzz_1e21_V_per_m2": -7.26, "asymmetry": 0.18, "isotope": "49Ti", "quadrupole_coupling_size_MHz": 43.3, "highest_NQR_line_MHz": 9.26}, "V": {"Vzz_1e21_V_per_m2": -4.25, "asymmetry": 0.62, "Vzz_axis": "along a", "isotope": "51V", "quadrupole_coupling_size_MHz": 5.34, "highest_NQR_line_MHz": 1.1}, "O1": {"Vzz_1e21_V_per_m2": 1.22, "asymmetry": 0.96, "isotope": "17O", "quadrupole_coupling_size_MHz": 0.758, "highest_NQR_line_MHz": 0.202}, "O2": {"Vzz_1e21_V_per_m2": 2.29, "asymmetry": 0.57, "isotope": "17O", "quadrupole_coupling_size_MHz": 1.42, "highest_NQR_line_MHz": 0.402}, "O3": {"Vzz_1e21_V_per_m2": -2.52, "asymmetry": 0.8, "isotope": "17O", "quadrupole_coupling_size_MHz": 1.56, "highest_NQR_line_MHz": 0.427}}}, "structure": {"cell": {"a": 6.591, "b": 9.026, "c": 7.164, "beta": 112.54}, "sites": [["Ca", "4e", 0, 0.3231, 0.25], ["Ti", "4a", 0, 0, 0], ["V", "4e", 0, 0.6766, 0.25], ["O", "4e", 0, 0.0673, 0.25], ["O", "8f", 0.0999, 0.2045, 0.6036], ["O", "8f", 0.1833, 0.449, 0.9229]], "relaxed_in": "r²SCAN+U (U = 1.4 eV on Ti and 1 eV on V)", "starting_structure": "a calculated one from the Alexandria database"}, "ground_state": {"method": "r²SCAN+U", "program": "dft", "energy_above_hull_meV_per_atom": 62, "magnetic_order": "ferromagnetic", "kind_of_order_is_decided_in_this_method": false}, "notes_on_the_results": {"notes": ["By Löwdin's projections, V's d orbitals hold 3.26 electrons, and dxy + dx²−y² − (dxz + dyz)/2 − dz² is −0.53, with z along the axis of Vzz. These counts move charge from anions to cations, so they compare only between sites with like neighbours, and to about 0.03 electron. A positive imbalance makes Vzz more positive, but uneven p orbitals, which aren't counted, often outweigh it.", "Where the asymmetry is near 1, Vzz's sign and axis say little.", "The remaining notes are on the crystal's structure and ground state.", "The magnetic order is undecided, since the lowest states are too close to rank with confidence.", "The gap depends on the order: in r²SCAN+U and on the same k-points, another state, with opposed spins and no net moment, has a gap that is 0.40 eV wider.", "The electrons with a U may settle in several states, and this is the lowest that a search found in this cell."]}, "run_times": {"this_property": ["r²SCAN+U single point with electric field gradients (16 atoms, 192 k-points, spin-polarised): 33 s on 16 vCPUs (AMD EPYC).", "r²SCAN+U single point (16 atoms, 192 k-points, spin-polarised): 32 s on 16 vCPUs (AMD EPYC).", "Together these used 17 vCPU-minutes."]}}